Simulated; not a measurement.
{"formula": "Ta2Se8I", "space_group": "I422", "property": "electric field gradients and quadrupole couplings", "method": {"name": "r²SCAN+rVV10", "program": "dft", "known_error": "These runs use's own PAW data, which differ from the ground state's."}, "notes": ["The gradients are for atoms at rest. Vzz is the tensor's principal value of largest size. A coupling is the size of eQVzz/h, for the isotope's tabulated quadrupole moment Q (Stone, IAEA, INDC(NDS)-0833, 2021). A site's number counts its element's sites in the structure's order.", "Spin–orbit coupling is left out, which can move the gradients at and beside Ta and I. In our tests it moved some heavy elements' by next to nothing, and Bi's in Bi₂Se₃ by over half."], "caution": "The crystal's structure or ground state is in some doubt; see the notes after the results.", "structure": {"cell": {"a": 9.555, "c": 12.823}, "sites": [["Ta", "4c", 0, 0.5, 0], ["Ta", "4d", 0, 0.5, 0.25], ["Se", "16k", 0.046, 0.2853, 0.3696], ["Se", "16k", 0.121, 0.3127, 0.8804], ["I", "4e", 0, 0, 0.1542]], "relaxed_in": "r²SCAN+rVV10", "starting_structure": "a calculated one from the Materials Project"}, "values": {"sites": {"Ta1": {"Vzz_1e21_V_per_m2": -1.58, "asymmetry": 0.5, "isotope": "181Ta", "quadrupole_coupling_size_MHz": 121, "highest_NQR_line_MHz": 25.3}, "Ta2": {"Vzz_1e21_V_per_m2": -5.78, "asymmetry": 0.71, "isotope": "181Ta", "quadrupole_coupling_size_MHz": 443, "highest_NQR_line_MHz": 89.8}, "Se1": {"Vzz_1e21_V_per_m2": 38.4, "asymmetry": 0.03}, "Se2": {"Vzz_1e21_V_per_m2": 45.3, "asymmetry": 0.05}, "I": {"Vzz_1e21_V_per_m2": -31.0, "asymmetry": 0.0, "Vzz_axis": "along c", "isotope": "127I", "quadrupole_coupling_size_MHz": 515, "highest_NQR_line_MHz": 155}}}, "ground_state": {"method": "r²SCAN+rVV10", "program": "dft", "energy_above_hull_meV_per_atom": 0, "magnetic_order": "none"}, "notes_on_the_results": {"notes": ["By Löwdin's projections in the DFT code, I's p orbital along the axis of Vzz holds 1.92 electrons, and the two across it 1.70 each on average. These counts move charge from anions to cations, so they compare only between sites with like neighbours, and to about 0.03 electron. In our tests such counts followed large changes of a gradient, but not always those of about 10%.", "At Ta1, Ta2, Se1 and Se2, a coarser mesh of k-points may change the gradient by up to a quarter, or by 0.04 × 10²¹ V/m² where it is small.", "The remaining notes are on the crystal's structure and ground state.", "The ground state's bands, in r²SCAN+rVV10, touch or overlap only slightly, and that functional can close a real gap."]}, "run_times": {"this_property": ["r²SCAN+rVV10 single point with electric field gradients (22 atoms, 7×7×7 k-mesh): 3.0 min on 4 vCPUs (Intel Xeon).", "r²SCAN+rVV10 single point with electric field gradients on a coarser k-mesh as a check (22 atoms, 192 k-points): 3.8 min on 4 vCPUs (Intel Xeon).", "r²SCAN+rVV10 single point (22 atoms, 192 k-points): 54 s on 16 vCPUs (AMD EPYC).", "Together these used 42 vCPU-minutes."]}}